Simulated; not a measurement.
{"formula": "Sr3N2", "space_group": "C2/m", "property": "relaxed structure and formation energy", "method": {"name": "r²SCAN", "program": "dft", "known_error": "On compounds other than oxides and halides in our tests, it missed measured formation enthalpies by 0.06 eV per atom and volumes by 1.6% on average. Its competing phases and elements may have used any of our builds. Put on one zero, their energies agreed within 0.13 meV per atom in nine of ten, but about one magnetic run in fifty ended in another state."}, "notes": ["A learned potential took the relaxation's first steps, and DFT finished it. No distortion of lower symmetry was looked for, except any that an order of spins or orbitals brings, so the crystal may be unstable against one.", "The hull is built from a list of measured and predicted phases of these elements, in the same method. Most of those were relaxed by a learned potential and then loosely by DFT, which in a few left the potential's cell as it was.", "A label such as Sr1 counts that element's sites, in the structure's order.", "The formation energy is relative to fcc Sr (ferromagnetic in r²SCAN, unlike the real metal; the moments lower that metal by about 8 meV per Sr atom) and N₂ molecules.", "The gap in r²SCAN is typically 20 to 30% too narrow, by our tests."], "structure": {"cell": {"a": 15.897, "b": 4.059, "c": 10.064, "beta": 100.67}, "sites": [["Sr", "2a", 0, 0, 0], ["Sr", "4i", 0.0273, 0, 0.658], ["Sr", "4i", 0.2913, 0, 0.3815], ["Sr", "4i", 0.3277, 0, 0.0385], ["Sr", "4i", 0.3717, 0, 0.7262], ["N", "4i", 0.1419, 0, 0.4881], ["N", "4i", 0.1802, 0, 0.128], ["N", "4i", 0.4704, 0, 0.1899]], "relaxed_in": "r²SCAN", "before_relaxation": {"source": "a guess, made by putting other elements into another crystal's structure, and relaxing or resizing it with learned potentials", "space_group": "C2/m", "cell": {"a": 15.967, "b": 4.049, "c": 10.011, "beta": 100.46}, "sites": [["Sr", "2a", 0, 0, 0], ["Sr", "4i", 0.0261, 0, 0.6573], ["Sr", "4i", 0.2925, 0, 0.3794], ["Sr", "4i", 0.3278, 0, 0.0397], ["Sr", "4i", 0.3705, 0, 0.7245], ["N", "4i", 0.143, 0, 0.488], ["N", "4i", 0.1791, 0, 0.1272], ["N", "4i", 0.4704, 0, 0.1907]]}}, "values": {"formation_energy_eV_per_atom": -0.626, "energy_above_hull_meV_per_atom": 56, "cohesive_energy_eV_per_atom": 3.62, "band_gap_eV": 1.14, "gap_is_direct": false, "least_direct_gap_eV": 1.26, "density_g_per_cm3": 4.54, "volume_Å3_per_atom": 21.27, "magnetic_order": "none", "dimensions_of_bonding": 3, "is_polar": false, "nearest_neighbours_Å": {"Sr–N": 2.49}, "neighbours": {"Sr1": "6 N (4 at 2.88 and 2 at 2.92 Å) [SrN₆ octahedron]", "Sr2 and Sr3": "4 N at 2.54 to 2.82 Å [SrN₄, with angles of 85 to 127°]", "Sr4": "4 N (1 at 2.49, 2 at 2.62 and 1 at 2.66 Å) [SrN₄ tetrahedron, angles 102 to 124°]", "Sr5": "5 N (1 at 2.50, 2 at 2.72 and 2 at 2.94 Å) [SrN₅ square pyramid]", "N1": "7 Sr at 2.54 to 2.94 Å", "N2": "7 Sr at 2.62 to 2.92 Å", "N3": "6 Sr (4 at 2.49 to 2.54 and 2 at 2.88 Å)"}, "shortest_distances_of_other_pairs_Å": {"Sr–Sr": 3.14}, "lowest_mixture_of_other_formulas": [{"formula": "Sr2N", "space_group": "R-3m", "share_of_atoms": 0.6, "formation_energy_eV_per_atom": -0.683, "structure_is_from": "the Materials Project"}, {"formula": "SrN", "space_group": "C2/m", "share_of_atoms": 0.4, "formation_energy_eV_per_atom": -0.679, "structure_is_from": "the Materials Project"}], "energy_above_that_mixture_meV_per_atom": 56}, "measured": ["Measured on Sr3N2 (phase not stated): formation enthalpy -93.4 kcal/mol, or -0.81 eV/atom (298 K).", "Measured on Sr3N2 (phase not stated): formation enthalpy -91.4 kcal/mol (298 K).", "Measured on Sr3N2 (phase not stated): formation enthalpy -91.4 kcal/mol, or -0.793 eV/atom (298 K)."], "notes_on_the_results": {"notes": ["Through its 4 to 6 N, each Sr shares edges with 4 to 12 Sr, and corners with 8 to 14 Sr (Sr–N–Sr 82 to 167°).", "Another structure of this formula, one from the Materials Project in space group Ia-3, lies 35 meV per atom below the crystal. That structure has a formation energy of −0.661 eV per atom and 23.0 Å³ per atom, and is listed with 40 atoms in its primitive cell. On its own mesh of k-points, that structure's gap is 0.7 eV in r²SCAN (a full calculation, which looks between those k-points, may find it up to 1 eV narrower, or closed).", "The relaxed crystal is itself among the listed phases, one built by analogy with a form of Ca₃N₂.", "No moments survive from a start with parallel spins.", "The band gap is indirect, from the zone-boundary point k = (1, 0, 0) to Γ. The least direct gap lies at Γ. Here k is in the reciprocal axes of the conventional cell."]}, "run_times": {"relaxation_and_ground_state": ["The learned potential PET-MAD, first guess at the structure, which DFT may not use (15 atoms): 14 s on 4 vCPUs (AMD EPYC).", "r²SCAN single point (15 atoms, 36 k-points, spin-polarised): 27 s on 4 vCPUs (Intel Xeon).", "r²SCAN single point (15 atoms, 120 k-points): 12 s on 16 vCPUs (Intel Xeon).", "r²SCAN relaxation (15 atoms, 36 k-points, 5 steps): 8 s on 16 vCPUs (Intel Xeon).", "r²SCAN single point with band energies (15 atoms, 36 k-points, bands at 77 k-points): 12 s on 16 vCPUs (Intel Xeon).", "r²SCAN single point with band energies (15 atoms, 36 k-points, bands at 20 k-points): 19 s on 4 vCPUs (Intel Xeon).", "Together these used 13 vCPU-minutes."]}}